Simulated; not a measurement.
{"formula": "K2NiIO6", "space_group": "C2/m", "property": "band gap", "method": {"name": "HSE06, without phonons or spin–orbit coupling, but for the values that name the coupling", "program": "dft", "known_error": "In our tests on 44 magnetic insulators of 3d metals, HSE06 missed the measured gap, mostly an edge of absorption, by 0.7 eV on average, and was usually too wide."}, "notes": ["Whether the gap is direct is judged in the zone of the magnetic cell, which is twice as large as the crystal's primitive cell and folds its bands.", "Excitations within a partly filled d shell can absorb light far below this gap.", "That is with the moments along c, and is only an estimate, since a magnet's band edges may be other states in the two methods.", "The remaining notes are on the crystal's structure and ground state.", "r²SCAN can choose the wrong magnetic order, or give one to a crystal that really has none."], "structure": {"cell": {"a": 10.468, "b": 5.783, "c": 5.154, "beta": 98.43}, "sites": [["K", "4i", 0.3325, 0, 0.7928], ["Ni", "2a", 0, 0, 0], ["I", "2c", 0, 0, 0.5], ["O", "4i", 0.1493, 0, 0.3429], ["O", "8j", 0.0633, 0.215, 0.7709]], "relaxed_in": "r²SCAN", "starting_structure": "a calculated one from the Alexandria database"}, "values": {"band_gap_eV": 2.76, "gap_type": "indirect", "least_direct_gap_eV": 2.81, "band_gap_with_spin_orbit_eV": 2.76, "sizes_of_the_largest_moments_within_atomic_spheres_μB": {"Ni": 0.87}}, "ground_state": {"method": "r²SCAN", "program": "dft", "energy_above_hull_meV_per_atom": 76, "band_gap_eV": 1.2, "band_gap_with_spin_orbit_eV": 1.2, "magnetic_order": "antiferromagnetic"}, "notes_on_the_results": {"notes": ["Spin–orbit coupling doesn't change the gap in r²SCAN on this structure, and so is taken not to change HSE06's.", "The remaining notes are on the crystal's structure and ground state.", "The crystal's relaxation began in space group P-3m1 with 10 atoms in the primitive cell, and didn't keep that symmetry."]}, "run_times": {"this_property": ["HSE06 single point with band energies (20 atoms, 24 k-points, bands at 5 k-points, spin-polarised): 41 s on 16 vCPUs (Intel Xeon)."]}}